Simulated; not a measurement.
{"formula": "Na2SrPbCl6", "space_group": "R3", "property": "relaxed structure and formation energy", "method": {"name": "r²SCAN+rVV10", "program": "dft"}, "notes": ["A learned potential took the relaxation's first steps, and DFT finished it. No distortion of lower symmetry was looked for, except any that an order of spins or orbitals brings, so the crystal may be unstable against one.", "The values with spin–orbit coupling rest on a further run, with no atom moved. All the others leave it out. In our tests on four compounds of Pb, formation energies lay 0.12 eV per atom below measured enthalpies on average without the coupling, and 0.03 below with it.", "The hull is built from a list of measured and predicted phases of these elements, in the same method. Most of those were relaxed by a learned potential and then loosely by DFT, which in a few left the potential's cell as it was.", "Without spin–orbit coupling, which lowers free atoms of Tl, Pb, Bi and Po, the cohesive energy is too high.", "A label such as Na1 counts that element's sites, in the structure's order.", "The formation energy is relative to bcc Na, fcc Sr (ferromagnetic in r²SCAN+rVV10, unlike the real metal; the moments lower that metal by about 8 meV per Sr atom), fcc Pb and Cl₂ molecules.", "Our list of phases has no other structure of this formula, so none was compared.", "Without spin–orbit coupling, the gap in r²SCAN+rVV10 of a halide of Tl or Pb is typically about 10% too narrow.", "With spin–orbit coupling a gap in r²SCAN+rVV10 is usually too narrow, so it needn't be nearer the real one than the gap without."], "values": {"formation_energy_eV_per_atom": -2.128, "energy_above_hull_meV_per_atom": 50, "cohesive_energy_eV_per_atom": 3.65, "band_gap_eV": 4.67, "gap_is_direct": true, "least_direct_gap_eV": 4.67, "density_g_per_cm3": 3.31, "volume_Å3_per_atom": 27.8, "magnetic_order": "none", "formation_energy_with_spin_orbit_eV_per_atom": -2.096, "band_gap_with_spin_orbit_eV": 4.01, "least_direct_gap_with_spin_orbit_eV": 4.01, "dimensions_of_bonding": 3, "is_polar": true, "nearest_neighbours_Å": {"Na–Cl": 2.72, "Sr–Cl": 2.87, "Pb–Cl": 2.89}, "neighbours": {"Na1": "6 Cl (3 at 2.73 and 3 at 2.82 Å) [NaCl₆ octahedron, angles 82 to 100°]", "Na2": "6 Cl (3 at 2.72 and 3 at 2.84 Å) [NaCl₆ octahedron, angles 82 to 99°]", "Sr": "6 Cl (3 at 2.87 and 3 at 2.92 Å) [SrCl₆ octahedron, angles 79 to 105°]", "Pb": "6 Cl (3 at 2.89 and 3 at 2.91 Å) [PbCl₆ octahedron, angles 79 to 105°]", "Cl1": "2 Na at 2.73 and 2.84 Å, 1 Sr at 2.87 Å and 1 Pb at 2.91 Å", "Cl2": "2 Na at 2.72 and 2.82 Å, 1 Pb at 2.89 Å and 1 Sr at 2.92 Å"}, "shortest_distances_of_other_pairs_Å": {"Na–Sr": 3.82, "Na–Pb": 3.83}, "lowest_mixture_of_other_formulas": [{"formula": "NaCl", "space_group": "Fm-3m", "share_of_atoms": 0.4, "formation_energy_eV_per_atom": -2.147, "structure_is_from": "the Materials Project"}, {"formula": "PbCl2", "space_group": "Pnma", "share_of_atoms": 0.3, "formation_energy_eV_per_atom": -1.464, "structure_is_from": "the Materials Project"}, {"formula": "SrCl2", "space_group": "Pnma", "share_of_atoms": 0.3, "formation_energy_eV_per_atom": -2.932, "structure_is_by_analogy": true}], "energy_above_that_mixture_meV_per_atom": 50}, "structure": {"cell": {"a": 7.16, "c": 18.782}, "sites": [["Na", "3a", 0, 0, 0], ["Na", "3a", 0, 0, 0.4998], ["Sr", "3a", 0, 0, 0.2036], ["Pb", "3a", 0, 0, 0.7036], ["Cl", "9b", 0.0208, 0.7122, 0.5989], ["Cl", "9b", 0.0259, 0.3113, 0.0979]], "relaxed_in": "r²SCAN+rVV10", "before_relaxation": {"source": "a calculated one from the Alexandria database", "space_group": "R3", "cell": {"a": 7.273, "c": 19.439}, "sites": [["Na", "3a", 0, 0, 0], ["Na", "3a", 0, 0, 0.4992], ["Sr", "3a", 0, 0, 0.2014], ["Pb", "3a", 0, 0, 0.7007], ["Cl", "9b", 0.0108, 0.7053, 0.6], ["Cl", "9b", 0.014, 0.3066, 0.0997]]}}, "notes_on_the_results": {"notes": ["Through its 6 Cl, Na1 shares a face with 1 Sr, edges with 3 Pb, and corners with 6 Na (Na–Cl–Na 137 to 139°) and 3 Sr. Through its 6 Cl, Na2 shares a face with 1 Pb, edges with 3 Sr, and corners with 6 Na (Na–Cl–Na 137 to 139°) and 3 Pb. Through its 6 Cl, Sr shares a face with 1 Na, edges with 3 Na, and corners with 3 Na and 6 Pb. Through its 6 Cl, Pb shares a face with 1 Na, edges with 3 Na, and corners with 3 Na and 6 Sr.", "The SrCl₂ in the mixture lies 9 meV per atom below a measured form, which is in space group Fm-3m (COD 1541509).", "No moments survive from a start with parallel spins.", "The band gap is direct, at the zone-boundary point k = (0, 0, 1.5). Here k is in the reciprocal axes of the conventional cell."], "on_the_method": {"known_error": "On compounds with a large volume per atom in our tests, it missed measured formation enthalpies by 0.06 eV per atom and volumes by 1.7% on average. Its competing phases and elements may have used any of our builds. Put on one zero, their energies agreed within 0.13 meV per atom in nine of ten, but about one magnetic run in fifty ended in another state."}}, "run_times": {"relaxation_and_ground_state": ["The learned potential PET-MAD, first guess at the structure, which DFT may not use (10 atoms): 10 s on 4 vCPUs (AMD EPYC).", "r²SCAN+rVV10 single point, 3 runs (10 atoms): from 8 s (3×3×3 k-mesh) to 34 s (162 k-points) on 4 vCPUs (Intel Xeon), summing to 63 s.", "r²SCAN+rVV10 relaxation (10 atoms, 50 k-points, 5 steps): 9 s on 16 vCPUs (Intel Xeon).", "r²SCAN+rVV10 single point with band energies, 2 runs (10 atoms, 50 k-points): 27 s (bands at 18 k-points) and 36 s (bands at 40 k-points) on 4 vCPUs (Intel Xeon).", "r²SCAN+rVV10+SOC single point with band energies, 2 runs (10 atoms, 3×3×3 k-mesh): 10 s (bands at 11 k-points) and 15 s (with a search for the band edges over many further k-points) on 16 vCPUs (Intel Xeon).", "Together these used 18 vCPU-minutes."]}}